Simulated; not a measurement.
{"formula": "CdSb", "space_group": "Pbca", "property": "the elastic constants, and the bulk, shear and Young's moduli", "method": {"name": "small strains, starting from the crystal as relaxed in RPBE", "program": "our DFT code", "run_in": "RPBE", "as_run": ["Our DFT code strained the relaxed crystal, in RPBE."], "in_general": "The cell is strained slightly along each independent direction, its atoms are relaxed, and the elastic constants are read from the stresses, in the ground state's own method and magnetic order. The moduli are Hill's means for a dense polycrystal at 0 K. They say how a perfect crystal gives at first, and nothing of when it yields or breaks. Our DFT code, VASP or ABINIT gives the forces and stresses, and our own scripts fit the constants to them. Outside our DFT code they also relax the atoms, and they correct VASP's stress for its cutoff."}, "notes": ["Our DFT code strained the relaxed crystal, in RPBE."], "values": {"bulk_modulus_in_GPa": 33, "shear_modulus_in_GPa": 16, "Young's_modulus_in_GPa": 42}, "structure": {"cell": {"a": 6.702, "b": 8.528, "c": 8.851}, "sites": [["Cd", "8c", 0.0482, 0.123, 0.134], ["Sb", "8c", 0.1378, 0.5722, 0.8974]], "relaxed_in": "RPBE", "starting_structure": "a measured one from the Crystallography Open Database"}, "notes_on_the_results": {"notes": ["Elastic constants in GPa (atoms relaxed under strains of about 1%, x along a and y in the plane of a and b): C₁₁ = 47.4, C₁₂ = 25.6, C₁₃ = 21.1, C₂₂ = 60.5, C₂₃ = 22.1, C₃₃ = 55.4, C₄₄ = 13.0, C₅₅ = 20.7, C₆₆ = 17.1.", "A polycrystal, by Hill's mean: bulk modulus 33.2 GPa, shear modulus 16.2 GPa, Young's modulus 41.8 GPa, Poisson's ratio 0.29."]}, "run_times": {"this_calculation": ["Our DFT code, RPBE relaxation in a fixed cell for the elastic constants, 6 runs (16 atoms, 640 k-points): from 3.1 min (5 steps) to 6.2 min (6 steps) on 16 vCPUs, summing to 30 min."]}}